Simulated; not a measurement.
{"defect": "a vacancy of O", "passivant": "H and F", "place": "0.3 Å into the amorphous SiO₂ from interface 1, amorphous InGaZnO₄ under amorphous SiO₂", "stack": "amorphous SiO₂ on amorphous InGaZnO₄", "series": ["the passivants of one O vacancy (at O207, a vacancy of O) in a stack of amorphous SiO₂ on amorphous InGaZnO₄, by the passivant", "H and F at the O vacancy of amorphous SiO₂ in a stack of amorphous SiO₂ on amorphous InGaZnO₄, by its depth at interface 1, amorphous InGaZnO₄ under amorphous SiO₂"], "model": "The clean cell has 245 atoms and is 11.0 × 11.0 Å in the plane. It repeats 14 Å of amorphous InGaZnO₄ and 12 Å of amorphous SiO₂, with no vacuum. The periodic stack has 14 Å of amorphous InGaZnO₄ and 12 Å of amorphous SiO₂, with two abrupt interfaces and no hydrogen. Both glasses were melted and quenched together, with walls to keep their cations from mixing, on the learned potential NEP89, and then annealed on the learned potential PET-MAD, while a restraint kept the layers from polarising along the normal. This one was chosen from 8 that r²SCAN relaxed, by their energies, gaps, built-in fields and odd coordinations. r²SCAN aged it by keeping whichever of 644 local disturbances lowered it, and relaxed its atoms and its period at a fixed area. The disorder of so small a cell leaves a built-in field of about 0.6 V/nm in the amorphous SiO₂, in r²SCAN. It is one model of many possible local structures.", "method": "Plane-wave PAW DFT in our DFT code, with waves that fade out about a cutoff of 510 eV and end at 561, the one k-point (¼, ¼, ¼) and 0.01 eV of Gaussian smearing. The meta-GGA r²SCAN and the screened hybrid HSE06 each relaxed all the atoms, at a fixed lattice. The learned potential PET-MAD, which knows no charge, relaxed 90 starts of the bare defect and 56 with the passivant, and proposed their forms. Rough neutral single points, and then the relaxed states' orbitals, suggested which charges could be stable with the Fermi level between about -0.4 and 4.2 eV on HSE06's scale below. No charge past ±4 was tried, nor past ±2 in a cell that differs from the clean one only by an O atom or an added H. r²SCAN relaxed the likeliest forms, and any that were built by rule, with the charge +2, +1 or 0 when bare and +2 or 0 with the passivant. In each charge that the bare defect or the passivated one held, it also relaxed any new form among the lowest two that another learned potential found from those forms and 32 or more distortions. For the bare and the passivated defect that search had two rounds, whose starts and forms are counted together, repeats included. The second had more and other distortions, and handed up to twice as many forms to r²SCAN. HSE06 relaxed the lowest of them, and further starts. Each charge's lowest state was then solved again with a free spin and a search for lower electronic states. A charge counts only if it stays at the defect, and its periodic images are removed by this study's own solution of Komsa and Pasquarello's model for layered dielectrics. The single points are only of the charges that HSE06 holds. So small a cell can't show a shallow level. A layer's band edges are calculated apart, in the same functional on a k-mesh, and lined up by the potential at its inner atoms. They are the bulk material's, and lack a thin layer's confinement, though a monolayer's are those of the lone sheet. A crystal's have r²SCAN's shift from spin–orbit coupling, which nothing else has, and a glass's lie in the tails of its bands. No energy has vibrations or temperature.", "known_errors": "Against 10 measured activation energies of H₂'s reaction with dangling bonds and of the H's loss, with zero-point terms, HSE06 was 0.35 eV off on average (16% of their size). That missed our marks, but beat predicting no change between like cases. The others' mean misses were: HISS 0.36 eV (17%), r²SCAN 0.39 eV (18%). At the Si and Ge of a channel, its barriers counted from H₂ in the gas were on average 0.33 eV too low (21%), and its energies to free an H atom 0.48 eV too high (18%). Some of the measured barriers count from H₂ dissolved in the oxide, which could move that first error by 0.1 eV (6%) either way. Those are all in Si, SiGe, SiC or SiO₂, and no other material's, passivant's or step's energy was checked. r²SCAN's anharmonic X–H stretches were on average 2.6% from 12 measured ones, some of them on free surfaces. That failed our check, as it did no better between like cases than predicting no change. Against 10 measured levels of dangling bonds at Si and SiC under SiO₂, HSE06 was 0.58 eV off on average (28% of the gap). That failed our check, as it did no better between like cases than predicting no change. On Si its +1/0 levels were on average 0.31 eV too low (28%), and its 0/−1 levels 0.13 eV too high (12%). On SiC those of a C adatom over a second-layer C, which may not be the measured centre, were 2.01 eV too high (62%). Against 46 measured levels of main-group defects in bulk crystals, placed in the middle of such stacks' channels, HSE06 gave a value for 43, and was 0.13 eV off on average (7% of the gap). That missed our marks, but beat predicting no change between like cases. Against 24 measured levels of transition metals placed likewise, HSE06 was 0.18 eV off on average (13% of the gap). That passed our check. Against 9 measured levels in insulators, which are less surely assigned, HSE06 gave a value for 7, and was 0.54 eV off on average (8% of the insulator's calculated gap), mostly too low. That missed our marks, but beat predicting no change between like cases. Against 36 measured valence offsets at insulators, HSE06 was 0.73 eV off on average (36% of their size), mostly too low. That missed our marks, but beat predicting no change between like cases. HSE06's isotropic hyperfine couplings were a median of 22% from 9 measured ones. That missed our marks, but beat predicting no change between like cases. This stack's HSE06 barrier for holes from amorphous InGaZnO₄ into amorphous SiO₂, as a mean over its interfaces, is 0.81 eV (51%) under one laboratory's measurement. A 4×4 k-mesh moved r²SCAN's formation energies of seven defects by up to 0.03 eV (about 1%) in a stack on Si that is 12 Å wide, and a Si vacancy's by 0.18 eV (about 5%) in one of 11 Å. The search for forms had one round unless the method says two, and it can miss a lower one, above all in a glass. After one round, a harder search put some charge over 0.1 eV lower in r²SCAN in 18 of 70 random defects, by 0.55 eV on average (19% of those formation energies) and up to 1.3. After two, a third round did so in 8 of 50 others, by 0.47 eV on average (23% of those formation energies) and up to 1.0. A state with fewer than two unpaired electrons had our DFT code's light search for lower electronic states, and its standard one lowered none of 180 such states. In 139 defects, VASP's r²SCAN levels on the same structures differed by 0.02 eV on average (0.8% of the first layer's HSE06 gap). In 73 cases drawn at random, a wider search from another seed found a passivated form over 0.1 eV lower in r²SCAN for 21, by up to 3.44 eV (74% of its binding energy). In 69 cases, VASP's r²SCAN binding energy on the same structures differed by 0.03 eV on average (0.5%).", "notes": ["Bare: In r²SCAN charge +2 lies 1.06 eV lower, by its relaxation alone, once the defect has moved to a site nearby, which isn't counted here.", "Bare: The defect may have further levels in its own layer's wider gap, since a charge whose orbital lies in the bands of amorphous InGaZnO₄ can't be kept on it here.", "Bare: At a level outside the gap of amorphous InGaZnO₄, one of the two charges would in time give its carrier to those bands. It stays at the defect here, since this thin cell's gap is wider or its own atoms hold it.", "With the passivant: In charge +2 the atoms ended in different forms in HSE06 and r²SCAN, so part of their difference is one of structure.", "With the passivant: Other charges were tried only in r²SCAN, which gave none that HSE06 took up. This cell can't show a shallow level.", "With the passivant: The defect may have further levels in its own layer's wider gap, since a charge whose orbital lies in the bands of amorphous InGaZnO₄ can't be kept on it here."], "conventions": "Edges, levels and orbitals count from each functional's own valence edge of amorphous InGaZnO₄, where that layer comes nearest to the bare defect. A built-in field makes that edge vary with depth, which moves any energy that changes the charge. A binding energy is what it takes to remove the passivant, and a reaction energy is negative where passivation gives energy off. An energy at an edge or at mid-gap has the Fermi level there in amorphous InGaZnO₄, and each defect in its lowest held charge. Atoms keep their numbers in the clean stack, added ones follow those, and z runs across the layers. Each near atom is at its periodic image nearest the defect, so a bond may cross the cell's edge. An IAO charge is an atom's charge in our DFT code's intrinsic atomic orbitals.", "band_edges_eV": {"HSE06": {"amorphous InGaZnO₄": {"valence": 0.0, "conduction": 2.62}, "amorphous SiO₂": {"valence": -0.4, "conduction": 7.07}}, "HISS": {"amorphous InGaZnO₄": {"valence": 0.0, "conduction": 3.55}, "amorphous SiO₂": {"valence": -0.53, "conduction": 8.01}}, "TASK": {"amorphous InGaZnO₄": {"valence": 0.0, "conduction": 2.47}, "amorphous SiO₂": {"valence": -0.6, "conduction": 7.9}}, "r²SCAN": {"amorphous InGaZnO₄": {"valence": 0.0, "conduction": 1.51}, "amorphous SiO₂": {"valence": -0.42, "conduction": 5.95}}}, "binding_energy_eV": {"against a free H atom and a free F atom": {"with both in charge +2": {"HSE06": 8.79, "HISS": 9.03, "r²SCAN": 9.16}, "at the valence edge": {"HSE06": 8.79, "HISS": 9.03, "r²SCAN": 9.16}, "at mid-gap": {"HSE06": 8.79, "HISS": 9.03, "r²SCAN": 9.16}, "at the conduction edge": {"HSE06": 8.79, "HISS": 8.57, "r²SCAN": 9.16}}}, "reaction_energy_at_mid-gap_eV": {"exchanging atoms with H₂ molecules and F₂ molecules": {"HSE06": -5.75, "HISS": -6.12, "r²SCAN": -5.97}, "from HF": {"HSE06": -2.85, "HISS": -3.08, "r²SCAN": -3.15}}, "effect on the gap of amorphous InGaZnO₄": {"bare, it has the charge +2 across the gap, as a fixed charge or an ionised donor; with the passivant, it has the charge +2 across the gap, as a fixed charge or an ionised donor": ["HSE06", "r²SCAN"], "bare, it has a deep level in the gap; with the passivant, it has the charge +2 across the gap, as a fixed charge or an ionised donor": ["HISS"]}, "lowest_held_charges_as_the_Fermi_level_rises_through_that_gap": {"bare": {"HSE06": ["+2"], "HISS": ["+2", "0"], "TASK": ["+2", "0"], "r²SCAN": ["+2"]}, "passivated": {"HSE06": ["+2"], "HISS": ["+2"], "r²SCAN": ["+2"]}}, "charge_transition_levels_eV": {"bare": {"+2/+1, which are never the lowest together in HSE06": {"HSE06": 2.99, "HISS": 3.62, "TASK": 2.24, "r²SCAN": 1.89}, "+2/0": {"HSE06": 2.69, "HISS": 3.32, "TASK": 1.91, "r²SCAN": 1.68}, "+1/0, which are never the lowest together in HSE06": {"HSE06": 2.39, "HISS": 3.02, "TASK": 1.57, "r²SCAN": 1.47}}, "passivated": "No deep level was found."}, "agreement_of_the_functionals": {"spread_of_the_binding_energy_at_mid-gap": "0.37 eV, or 4% of HSE06's binding energy", "all_give_the_reaction_with_the_elements_one_sign": true, "all_give_one_effect_on_the_gap": false}, "bare_at_mid-gap_in_HSE06": [{"charge": "+2", "net_spin_moment_mu_B": 0, "atoms": [{"atom": "Si151", "bonds_angstrom": {"O184": 1.547, "O244": 1.551, "O230": 1.57}, "bond_angles_degrees": [114.9, 120.4, 124.0], "iao_charge": 1.82, "iao_charge_in_the_clean_stack": 1.76}, {"atom": "Zn53", "bonds_angstrom": {"O83": 1.908, "O243": 1.942, "O85": 1.995, "O196": 2.023}, "bond_angles_degrees": [79.5, 85.9, 109.1, 112.4, 126.9, 143.0], "iao_charge": 1.53, "iao_charge_in_the_clean_stack": 1.53}, {"atom": "In28", "bonds_angstrom": {"O131": 1.981, "O196": 2.074, "O223": 2.173, "O127": 2.199, "O136": 2.221}, "iao_charge": 1.29, "iao_charge_in_the_clean_stack": 1.3}, {"atom": "In25", "bonds_angstrom": {"O83": 2.005, "O202": 2.092, "O123": 2.096, "O188": 2.132, "O203": 2.169}, "iao_charge": 1.25, "iao_charge_in_the_clean_stack": 1.19}, {"atom": "O184", "bonds_angstrom": {"Si151": 1.547, "Zn52": 1.99}, "bond_angles_degrees": [118.2], "iao_charge": -0.98, "iao_charge_in_the_clean_stack": -1.01}, {"atom": "In26", "bonds_angstrom": {"O226": 2.003, "O220": 2.021, "O136": 2.099, "O79": 2.127, "O234": 2.484}, "iao_charge": 1.24, "iao_charge_in_the_clean_stack": 1.23}, {"atom": "O196", "bonds_angstrom": {"Ga18": 1.866, "Zn53": 2.023, "In28": 2.074}, "bond_angles_degrees": [94.5, 109.3, 139.7], "iao_charge": -0.95, "iao_charge_in_the_clean_stack": -0.86}], "distances_across_the_defect_angstrom": {"Zn53–In28": 3.34, "Si151–Zn53": 3.67, "Si151–In28": 4.81}, "new_bonds_angstrom": {"In26–O234": 2.48, "In28–O127": 2.2, "Zn53–O196": 2.02}, "broken_bonds_angstrom": {"In25–O184": 2.98, "In26–O196": 3.21}, "largest_move_of_a_host_atom_angstrom": {"within 5 Å": 0.93, "beyond": 0.34}, "included_correction_for_periodic_images_eV": 0.3}], "passivated_in_HSE06": [{"charge": "+2", "net_spin_moment_mu_B": 0, "atoms": [{"atom": "H246", "bonds_angstrom": {"O131": 0.97}, "iao_charge": 0.4}, {"atom": "F247", "bonds_angstrom": {"Si151": 1.659, "Zn53": 2.155}, "bond_angles_degrees": [112.0], "iao_charge": -0.55}, {"atom": "Si151", "bonds_angstrom": {"O184": 1.582, "O244": 1.593, "O230": 1.617, "F247": 1.659}, "bond_angles_degrees": [97.9, 101.6, 110.1, 113.0, 113.4, 118.2], "iao_charge": 1.82, "iao_charge_in_the_clean_stack": 1.76}, {"atom": "Zn53", "bonds_angstrom": {"O83": 1.884, "O243": 1.933, "O85": 1.943, "F247": 2.155}, "bond_angles_degrees": [88.9, 89.7, 90.5, 110.4, 141.2, 147.4], "iao_charge": 1.54, "iao_charge_in_the_clean_stack": 1.53}, {"atom": "In28", "bonds_angstrom": {"O127": 2.046, "O196": 2.07, "O212": 2.201, "O131": 2.214, "O136": 2.279}, "iao_charge": 1.32, "iao_charge_in_the_clean_stack": 1.3}, {"atom": "Ga5", "bonds_angstrom": {"O221": 1.853, "O224": 1.855, "O72": 1.856, "O69": 2.007}, "bond_angles_degrees": [89.4, 99.1, 102.2, 106.5, 120.8, 127.9], "iao_charge": 1.08, "iao_charge_in_the_clean_stack": 1.07}, {"atom": "O203", "bonds_angstrom": {"Ga9": 1.885, "Zn49": 1.947, "In25": 2.21}, "bond_angles_degrees": [88.3, 116.5, 138.6], "iao_charge": -0.95, "iao_charge_in_the_clean_stack": -0.91}, {"atom": "O223", "bonds_angstrom": {"Si147": 1.618, "Zn41": 1.896}, "bond_angles_degrees": [106.5], "iao_charge": -1.08, "iao_charge_in_the_clean_stack": -1.01}], "distances_across_the_defect_angstrom": {"Si151–Zn53": 3.17, "Zn53–In28": 3.89, "Si151–In28": 4.22}, "new_bonds_angstrom": {"In26–O234": 2.47, "In28–O127": 2.05, "In28–O212": 2.2, "Zn53–F247": 2.16, "O131–H246": 0.97, "Si151–F247": 1.66}, "broken_bonds_angstrom": {"Ga5–O203": 2.38, "In28–O223": 3.12, "In30–O127": 3.64}, "largest_move_of_a_host_atom_angstrom": {"within 5 Å": 1.46, "beyond": 0.72}, "included_correction_for_periodic_images_eV": 0.4, "near_atoms_angstrom": {"F247": [-0.32, 0.26, -0.56], "H246": [0.59, -0.55, 1.37], "Si151": [-1.77, 0.15, 0.25], "O131": [1.52, -0.71, 1.15], "O230": [-1.3, -0.85, 1.42], "In28": [2.07, -1.13, -0.96], "O244": [-1.97, 1.66, 0.74], "Zn53": [-0.48, 1.46, -2.34], "O64": [-1.13, -2.33, -1.38], "O184": [-2.91, -0.33, -0.74], "O196": [1.17, -0.86, -2.8], "O243": [-0.78, 3.01, -1.22], "Si174": [-1.3, 3.07, 0.3], "O223": [2.34, 1.94, -1.48], "Ga18": [-0.55, -1.52, -3.01], "Si175": [-1.59, -2.42, 1.83], "O83": [-1.41, 0.08, -3.22], "O177": [-0.68, -3.36, 0.89], "O212": [1.31, -3.19, -1.07], "Si167": [2.3, -1.58, 2.36], "O127": [3.88, -0.75, -0.08], "O76": [1.17, -1.7, 3.48], "O233": [2.67, -2.97, 1.62], "O85": [0.43, 2.59, -3.64], "Zn41": [2.29, 1.92, -3.37], "Si147": [2.98, 3.37, -1.05], "In25": [-3.49, 0.28, -3.03], "O136": [3.75, -1.7, -2.39], "O72": [-2.17, 2.46, -4.99], "O203": [-4.66, 0.9, -4.8], "O221": [-2.69, -0.12, -6.37], "Ga9": [-4.37, -0.81, -5.52], "Zn49": [4.62, 1.73, -5.2], "Ga5": [-3.09, 1.69, -6.4], "O69": [-1.71, 2.41, -7.67], "O224": [-4.6, 2.52, -7.11]}}], "hydrogen's_vibrations_in_r²SCAN": {"charge": "+2", "stretches_with_only_that_bond's_atoms_moving_per_cm": [{"bond": "O131–H246", "length_angstrom": 0.974, "with_H": {"harmonic": 3575, "anharmonic_fundamental": 3349}, "with_D": {"harmonic": 2603, "anharmonic_fundamental": 2483}}]}, "higher_forms_with_the_passivant": {"charge +2": {"r²SCAN": [{"eV_higher": 0.07, "net_spin_moment_mu_B": 0, "new_bonds_angstrom": {"In26–O234": 2.44, "In28–O127": 2.06, "In28–O212": 2.19, "Zn53–F247": 2.13, "O131–H246": 0.97, "Si151–F247": 1.67}, "broken_bonds_angstrom": {"In28–O223": 3.12, "In30–O127": 3.48}}]}}, "charges_tried_and_not_held_with_the_passivant": {"r²SCAN": {"0": "an electron lay in the stack's own empty states, wholly or in part"}}, "run_times": ["r²SCAN relaxation in our DFT code, 31 runs (244 to 246 atoms): 102 to 441 s each on 16 vCPUs (AMD EPYC, AMD EPYC 9755, Intel Xeon, Intel Xeon 6975P-C).", "search of the defect's forms with the learned potential PET-MAD, 5 runs (244 to 246 atoms): 316 to 809 s each on 16 vCPUs (AMD EPYC).", "r²SCAN single point with a search for lower states in our DFT code, 5 runs (244 to 246 atoms): 126 to 567 s each on 16 vCPUs (AMD EPYC, Intel Xeon).", "r²SCAN rough single points on the proposed forms in our DFT code, 11 runs (244 to 246 atoms): 58 to 555 s each on 16 vCPUs (AMD EPYC, Intel Xeon).", "relaxations with a learned potential, and not DFT, 9 runs (244 to 246 atoms): 6 to 26 s each on one shared H100.", "HSE06 relaxation in our DFT code, 4 runs (244 to 245 atoms): 20 to 28 s each on one H200.", "HSE06 single point with a search for lower states in our DFT code, 4 runs (244 to 245 atoms): 34 to 73 s each on one H200.", "HSE06 relaxation in our DFT code, 2 runs (244 atoms): 17 to 27 s each on one H100.", "HISS single point with a search for lower states in our DFT code, 4 runs (244 to 245 atoms): 54 to 74 s each on one H200.", "TASK single point with a search for lower states in our DFT code, 4 runs (244 to 245 atoms): 119 to 332 s each on 16 vCPUs (AMD EPYC).", "HSE06 relaxation in our DFT code, 2 runs (246 atoms): 494 to 733 s each on 16 vCPUs (Intel Xeon).", "HSE06 single point with a search for lower states in our DFT code (246 atoms): 559 s on 32 vCPUs (AMD EPYC).", "HISS single point with a search for lower states in our DFT code (246 atoms): 1,249 s on 32 vCPUs (Intel Xeon).", "r²SCAN displacements of hydrogen in our DFT code (246 atoms): 538 s on 16 vCPUs (Intel Xeon)."]}